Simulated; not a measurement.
{"material": "amorphous SiO₂/largely crystalline HfO₂ with an oxide layer of 75% Lu and 25% Ho", "family": "dipole layers between amorphous silica and largely crystalline hafnia", "design": {"dopant": "Ho", "codopant": "Lu", "share": 75}, "added_cations_1e14_per_cm2": {"Ho": 1.81, "Lu": 5.44}, "method": "Learned potentials made this structure. NEP89 quenched the two films, and PET-MAD relaxed them, and then, with every mass set to 25 u, melted the middle of the stack at 5000 K, held it at 3200 K for 4.5 ps, cooled it to 1400 K in 9 ps and then to 100 K, and relaxed it. r²SCAN in our DFT code at 500 eV (PAW, Γ point, dipole correction) then relaxed it for up to 12 steps, towards 0.12 eV/Å. Atoms tagged 0 stayed where the potentials put them, and those tagged 2 moved as one body. The undoped stacks' and crystalline oxides' values were calculated beforehand in our DFT code, with the same PAW files. A threshold shift is the vacuum step of a blank, which is the same stack with a layer of HfO₂, less this stack's. The learned potential is poor for open 4f shells, so it melted Y in place of Ho, and only the DFT relaxation tells the two apart. There Ho is trivalent, with its 4f electrons held in the core, so their levels are left out of the gap.", "check_against_measurements": "This method missed its check: for six elements, differences between mean shifts were 0.32 V off, where 0.25 was allowed and predicting no change gives 0.44. That supports a large change's direction, and not its size. The other quantities are unchecked. No measured shift was compared for Ho. No measured shift was compared for Lu.", "limits": "There is no silicon channel, gate metal or fixed charge, and the layer was put at the interface by hand. The potentials have no explicit long-range electrostatics. PET-MAD's energies favour large dipoles more than r²SCAN's do, so it probably exaggerates differences between layers. The slab's free faces can set its gap. The melt's height is fixed by an assumed volume for each oxide, which the added thickness mostly repeats.", "note": "This is one small glass. Its step scatters from glass to glass by 0.6 to 1.2 V, depending on the layer, so only the mean of many is a prediction. A state's shares are as our DFT code divides it among the atoms, and another division would give other shares.", "caution": "Some of these results are doubtful; see the notes after them.", "zero_of_the_shifts": "The blank only adds HfO₂ to HfO₂, which should shift nothing, yet its vacuum step lies 0.26 ± 0.05 V from that of the stack with no layer, for an unknown cause. So the zero of these shifts is unsure by about that much, and those from the blank were mostly more negative than the measured ones. This layer's mean shift is negative from the blank and positive from the stack with no layer, so the calculation doesn't show which way it moves a threshold.", "threshold_shift_of_all_cells_V": {"mean": -0.136, "standard_error": 0.077, "cells": 128, "mean_from_the_stack_with_no_layer": 0.129}, "r2SCAN": {"vacuum_step_hafnia_less_silica_eV": -1.972, "slab_gap_eV": 3.683, "highest_filled_state_shares": {"O": 0.9, "Si": 0.04, "Hf": 0.0, "Lu": 0.06, "Ho": 0.0}, "lowest_empty_state_shares": {"O": 0.38, "Si": 0.0, "Hf": 0.62, "Lu": 0.0, "Ho": 0.0}, "threshold_shift_V": 0.15, "largest_force_left_eV_per_angstrom": 0.099, "dopants": {"Ho": {"effective_coordination_number": 4.85, "oxygen_bond_angstrom": 2.232, "share_of_its_oxygens_on_Si": 0.73, "share_of_its_oxygens_on_Hf": 0.36}, "Lu": {"effective_coordination_number": 4.94, "oxygen_bond_angstrom": 2.194, "share_of_its_oxygens_on_Si": 0.71, "share_of_its_oxygens_on_Hf": 0.39}}, "Si_O_Si_bridges": 38, "oxygens_on_one_Si": 20, "O_O_bonds": 0}, "structure_from_the_learned_potentials": {"cell_angstrom": [10.5, 10.5, 29.0], "elements": "O O Si O O O O O O Si Si Si Si O O Si O Si O O O Si Si O O Si O O Si O O O O Si O Si Si O O Si O O O O O O O O Si O O O Si O O O O Si Si Si Si O Si Si O O O O O Si O O Hf O O Hf O Hf Hf O O O Hf Hf O O Hf O Hf O Hf O O O Hf O Hf O O O O O Hf O O O O O O O O O O O O O O O O Hf O O Hf Hf O O O Hf O O Hf Hf O O O Hf O O Hf Hf O Hf Hf Hf Lu O O O O Ho Lu O O O O Lu O O O Lu O Lu Ho Lu", "tags": "11001001010010001110111011101010100111100110100101100101011000010011101021212121212121112222221211111221222211121111211111121122221122221221212211111111111111111111", "positions_angstrom": [[0.884, 9.084, 12.616], [4.439, 8.544, 9.819], [0.344, 5.976, 6.15], [9.718, 9.804, 5.338], [3.452, 4.237, 9.972], [4.152, 6.838, 7.836], [7.251, 0.693, 5.222], [9.35, 3.265, 12.733], [0.529, 8.757, 7.457], [8.125, 9.114, 10.327], [0.458, 9.596, 8.829], [3.5, 6.407, 6.409], [6.078, 4.516, 14.306], [6.832, 5.11, 6.7], [0.654, 3.058, 7.881], [5.507, 4.121, 6.568], [7.153, 10.314, 9.701], [0.642, 6.186, 14.921], [8.115, 5.438, 9.154], [6.113, 8.684, 7.842], [1.747, 2.134, 10.262], [5.023, 4.163, 9.582], [7.199, 6.177, 10.271], [4.323, 5.068, 5.953], [0.177, 6.996, 11.001], [1.269, 8.078, 11.277], [6.146, 1.441, 12.471], [5.189, 3.599, 8.076], [0.407, 2.066, 9.223], [5.562, 2.706, 5.696], [7.816, 6.003, 11.751], [8.28, 10.356, 7.426], [8.848, 1.168, 14.004], [6.818, 10.139, 8.109], [4.544, 0.043, 5.306], [2.493, 3.44, 11.002], [5.244, 2.651, 12.024], [5.345, 7.779, 12.185], [9.53, 9.243, 9.56], [5.759, 1.071, 5.859], [3.595, 9.379, 7.457], [2.768, 7.544, 11.566], [5.692, 2.999, 10.492], [9.48, 6.137, 7.079], [1.419, 4.323, 11.713], [8.721, 3.647, 7.43], [3.735, 7.748, 5.447], [1.469, 9.244, 10.084], [0.486, 8.895, 5.823], [9.604, 2.077, 10.144], [7.334, 7.759, 9.987], [1.92, 6.02, 6.627], [4.563, 8.34, 8.261], [10.154, 2.737, 15.502], [1.916, 9.595, 5.378], [5.714, 5.589, 9.955], [0.292, 7.362, 5.253], [4.13, 8.463, 11.41], [1.188, 8.921, 14.261], [8.717, 0.44, 5.954], [3.476, 9.358, 5.828], [0.119, 4.393, 5.671], [10.071, 3.192, 6.665], [9.982, 2.354, 13.886], [9.642, 1.796, 5.953], [0.574, 0.648, 8.453], [3.811, 9.946, 11.915], [3.548, 2.508, 11.995], [4.63, 4.693, 15.12], [8.234, 5.179, 7.567], [8.169, 9.422, 11.912], [5.866, 0.78, 7.456], [6.654, 5.904, 22.251], [6.508, 5.82, 20.236], [4.906, 7.017, 21.96], [7.316, 6.69, 18.625], [6.653, 4.531, 23.723], [4.826, 9.596, 19.684], [1.407, 3.24, 23.351], [5.819, 8.636, 15.28], [3.156, 4.531, 23.722], [10.376, 6.504, 16.364], [8.406, 8.49, 23.347], [3.096, 4.099, 16.236], [1.408, 9.746, 21.764], [6.291, 0.931, 15.961], [8.389, 9.93, 19.552], [10.039, 6.072, 13.79], [3.154, 5.904, 22.248], [3.155, 9.781, 23.723], [10.155, 0.657, 22.247], [10.155, 4.534, 23.724], [3.156, 2.09, 23.778], [6.656, 7.34, 23.776], [1.486, 9.901, 19.484], [1.407, 4.495, 21.767], [8.397, 3.538, 19.602], [10.302, 3.104, 20.078], [4.401, 3.49, 17.702], [6.469, 3.093, 19.734], [1.644, 3.452, 17.758], [8.404, 4.495, 21.768], [8.406, 3.24, 23.35], [3.1, 8.445, 19.531], [10.156, 2.092, 23.775], [3.154, 7.34, 23.773], [4.906, 1.769, 21.96], [10.156, 7.343, 23.775], [4.712, 0.133, 17.948], [8.363, 10.095, 17.468], [5.769, 5.675, 17.865], [8.404, 9.745, 21.763], [6.519, 6.081, 14.331], [10.161, 0.195, 20.053], [0.001, 9.274, 15.382], [3.193, 0.44, 20.068], [8.405, 7.02, 21.959], [3.353, 2.965, 19.845], [3.185, 5.63, 20.012], [6.327, 9.76, 16.773], [0.758, 5.587, 18.968], [6.622, 0.186, 20.119], [3.437, 1.734, 18.158], [6.655, 0.654, 22.25], [7.798, 7.488, 16.742], [8.856, 8.082, 19.123], [10.155, 9.783, 23.717], [1.406, 8.49, 23.347], [4.905, 9.742, 21.766], [1.407, 1.772, 21.96], [5.032, 4.398, 19.482], [1.563, 3.904, 19.779], [4.906, 4.493, 21.765], [6.656, 2.09, 23.776], [6.656, 9.781, 23.722], [4.906, 8.488, 23.349], [8.769, 2.744, 17.818], [8.405, 1.771, 21.959], [3.155, 0.655, 22.251], [9.589, 8.296, 17.019], [1.405, 7.02, 21.958], [2.246, 6.831, 18.598], [10.154, 5.906, 22.251], [4.906, 3.239, 23.349], [10.23, 4.332, 17.133], [7.175, 3.696, 15.09], [0.948, 1.724, 13.589], [2.258, 10.108, 14.45], [6.064, 8.462, 18.587], [8.166, 1.314, 11.831], [2.201, 0.574, 12.239], [5.594, 3.987, 12.866], [8.69, 5.217, 18.583], [3.172, 6.164, 17.013], [1.397, 4.806, 15.32], [7.086, 7.7, 13.107], [1.685, 7.411, 14.59], [3.034, 2.078, 16.058], [1.689, 0.601, 17.894], [9.987, 5.209, 11.914], [0.85, 8.411, 18.238], [7.967, 2.033, 15.93], [5.233, 6.694, 16.037], [1.285, 1.014, 15.73]]}, "structure_after_r2SCAN": {"cell_angstrom": [10.5, 10.5, 29.0], "elements": "O O Si O O O O O O Si Si Si Si O O Si O Si O O O Si Si O O Si O O Si O O O O Si O Si Si O O Si O O O O O O O O Si O O O Si O O O O Si Si Si Si O Si Si O O O O O Si O O Hf O O Hf O Hf Hf O O O Hf Hf O O Hf O Hf O Hf O O O Hf O Hf O O O O O Hf O O O O O O O O O O O O O O O O Hf O O Hf Hf O O O Hf O O Hf Hf O O O Hf O O Hf Hf O Hf Hf Hf Lu O O O O Ho Lu O O O O Lu O O O Lu O Lu Ho Lu", "tags": "11001001010010001110111011101010100111100110100101100101011000010011101021212121212121112222221211111221222211121111211111121122221122221221212211111111111111111111", "positions_angstrom": [[0.93, 9.072, 12.53], [4.472, 8.538, 9.814], [0.344, 5.976, 6.15], [9.718, 9.804, 5.338], [3.478, 4.267, 9.965], [4.152, 6.838, 7.836], [7.251, 0.693, 5.222], [9.376, 3.304, 12.638], [0.529, 8.757, 7.457], [8.135, 9.105, 10.322], [0.458, 9.596, 8.829], [3.5, 6.407, 6.409], [6.13, 4.486, 14.22], [6.832, 5.11, 6.7], [0.654, 3.058, 7.881], [5.507, 4.121, 6.568], [7.166, 10.316, 9.702], [0.737, 6.263, 14.774], [8.14, 5.419, 9.159], [6.113, 8.684, 7.842], [1.778, 2.163, 10.221], [5.045, 4.177, 9.57], [7.222, 6.179, 10.267], [4.323, 5.068, 5.953], [0.254, 6.994, 10.853], [1.332, 8.068, 11.206], [6.176, 1.411, 12.393], [5.189, 3.599, 8.076], [0.422, 2.07, 9.208], [5.562, 2.706, 5.696], [7.857, 6.02, 11.736], [8.28, 10.356, 7.426], [8.952, 1.144, 13.823], [6.818, 10.139, 8.109], [4.544, 0.043, 5.306], [2.526, 3.461, 10.986], [5.292, 2.634, 11.958], [5.387, 7.702, 12.152], [9.554, 9.267, 9.592], [5.759, 1.071, 5.859], [3.595, 9.379, 7.457], [2.814, 7.532, 11.546], [5.724, 2.982, 10.429], [9.48, 6.137, 7.079], [1.456, 4.334, 11.716], [8.721, 3.647, 7.43], [3.735, 7.748, 5.447], [1.525, 9.275, 10.05], [0.486, 8.895, 5.823], [9.624, 2.074, 10.13], [7.373, 7.753, 9.944], [1.92, 6.02, 6.627], [4.563, 8.34, 8.261], [10.247, 2.714, 15.324], [1.916, 9.595, 5.378], [5.74, 5.594, 9.951], [0.292, 7.362, 5.253], [4.189, 8.432, 11.4], [1.332, 8.958, 14.137], [8.717, 0.44, 5.954], [3.476, 9.358, 5.828], [0.119, 4.393, 5.671], [10.071, 3.192, 6.665], [10.068, 2.343, 13.703], [9.642, 1.796, 5.953], [0.574, 0.648, 8.453], [3.9, 9.924, 11.887], [3.594, 2.51, 11.943], [4.621, 4.719, 14.915], [8.234, 5.179, 7.567], [8.171, 9.43, 11.901], [5.866, 0.78, 7.456], [6.831, 5.984, 22.013], [6.71, 5.868, 19.975], [5.082, 7.098, 21.722], [7.413, 6.76, 18.323], [6.83, 4.611, 23.485], [4.996, 9.674, 19.446], [1.584, 3.32, 23.113], [5.872, 8.559, 15.032], [3.333, 4.611, 23.484], [10.495, 6.583, 16.226], [8.582, 8.571, 23.109], [3.114, 4.12, 16.047], [1.585, 9.826, 21.526], [6.493, 0.755, 15.6], [8.567, 10.038, 19.326], [10.124, 6.226, 13.651], [3.331, 5.984, 22.011], [3.332, 9.861, 23.485], [10.332, 0.738, 22.009], [10.332, 4.614, 23.486], [3.332, 2.17, 23.54], [6.832, 7.42, 23.538], [1.668, 9.974, 19.283], [1.584, 4.575, 21.529], [8.479, 3.674, 19.375], [10.375, 3.172, 19.884], [4.496, 3.567, 17.471], [6.568, 3.168, 19.48], [1.691, 3.526, 17.553], [8.58, 4.576, 21.53], [8.582, 3.32, 23.113], [3.267, 8.523, 19.283], [10.332, 2.172, 23.537], [3.331, 7.42, 23.536], [5.082, 1.849, 21.723], [10.332, 7.423, 23.537], [4.93, 0.204, 17.707], [8.562, 10.221, 17.264], [5.829, 5.792, 17.598], [8.58, 9.825, 21.525], [6.607, 6.032, 14.312], [10.348, 0.268, 19.837], [0.163, 9.354, 15.256], [3.383, 0.518, 19.842], [8.582, 7.1, 21.722], [3.477, 3.034, 19.615], [3.362, 5.713, 19.804], [6.515, 9.652, 16.517], [0.847, 5.668, 18.927], [6.794, 0.254, 19.894], [3.636, 1.767, 17.935], [6.832, 0.735, 22.012], [7.922, 7.729, 16.491], [8.933, 8.164, 18.917], [10.331, 9.864, 23.479], [1.583, 8.57, 23.109], [5.082, 9.822, 21.528], [1.584, 1.852, 21.722], [5.134, 4.482, 19.234], [1.644, 3.922, 19.57], [5.083, 4.573, 21.527], [6.833, 2.17, 23.539], [6.833, 9.861, 23.484], [5.082, 8.568, 23.111], [8.882, 2.78, 17.656], [8.582, 1.851, 21.721], [3.332, 0.735, 22.013], [9.757, 8.399, 16.859], [1.582, 7.1, 21.72], [2.33, 6.884, 18.457], [10.331, 5.986, 22.013], [5.083, 3.319, 23.111], [10.304, 4.356, 16.9], [7.139, 3.595, 15.044], [1.027, 1.712, 13.402], [2.402, 10.136, 14.308], [6.17, 8.489, 18.376], [8.174, 1.292, 11.737], [2.267, 0.557, 12.032], [5.689, 3.98, 12.761], [8.786, 5.291, 18.248], [3.16, 6.17, 16.849], [1.425, 4.837, 15.118], [7.102, 7.756, 13.157], [1.835, 7.454, 14.491], [3.141, 2.116, 15.871], [1.873, 0.653, 17.697], [10.001, 5.248, 11.814], [0.962, 8.479, 18.107], [8.097, 1.952, 15.792], [5.11, 6.703, 15.794], [1.392, 1.042, 15.555]]}, "notes_on_the_results": {"known_limit": "Where our DFT code holds a lanthanide's 4f shell in the core, it uses pslibrary's PAW files with an added f projector. That projector was set by agreement with VASP, so a repeat in VASP isn't wholly independent. "}, "run_times": ["melt and quench of 2 cells with the learned potential PET-MAD, 64 runs (164 atoms): 2,231 to 6,120 s each on 4 vCPUs (AMD EPYC, Intel Xeon).", "r²SCAN relaxation in our DFT code, 128 runs (164 atoms): 119 to 1,340 s each on 16 vCPUs (AMD EPYC, Intel Xeon).", "HSE06 single point in our DFT code, 4 runs (164 atoms): 562 to 1,025 s each on 16 vCPUs (AMD EPYC, Intel Xeon)."]}